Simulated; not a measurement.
{"formula": "C4H4KN3O5", "space_group": "P2_1/c", "property": "Bader charges", "method": {"name": "r²SCAN+rVV10, with Bader's analysis of the density", "program": "our DFT code", "known_error": "In our tests on over 100 crystals, our DFT code's and VASP's mean charges of an element differed by 0.01 e in the median, and by about 0.3 e at most, in perchlorates, where our DFT code's match a calculation with all the electrons."}, "notes": ["Sites are numbered by element in the order of the structure's list, and are given only where an element's atoms differ by 0.05 e or more.", "A Bader charge is not an oxidation state: in a salt it's usually smaller, and in an alloy it also counts how the atoms share the space.", "Our own script averages the atoms' charges, and gives any maximum of the density on a bond between two like atoms of a non-metal or metalloid to those atoms.", "The remaining notes are on the crystal's structure and ground state.", "The gap in r²SCAN+rVV10 is typically 20 to 30% too narrow, by our tests."], "values": {"mean_charges_e": {"K": 0.9, "C": 1.12, "O": -1.25, "N": -0.54, "H": 0.62}, "charges_of_unlike_sites_e": {"C1": 1.78, "C2": 0.47, "C3": 0.46, "C4": 1.78, "N1": -0.66, "N2": -0.85, "N3": -0.1, "H1": 0.66, "H2": 0.62, "H3": 0.61, "H4": 0.58}, "mean_basin_volumes_Å3": {"K": 19.9, "C": 6.0, "O": 17.8, "N": 12.3, "H": 1.8}}, "structure": {"cell": {"a": 6.448, "b": 17.311, "c": 6.489, "beta": 94.77}, "sites": [["K", "4e", 0.1827, 0.0723, 0.1739], ["C", "4e", 0.028, 0.734, 0.6993], ["C", "4e", 0.2387, 0.7492, 0.2991], ["C", "4e", 0.3965, 0.7004, 0.8707], ["C", "4e", 0.416, 0.6154, 0.8799], ["O", "4e", 0.0207, 0.1636, 0.8315], ["O", "4e", 0.0869, 0.21, 0.3521], ["O", "4e", 0.2154, 0.5135, 0.3166], ["O", "4e", 0.2543, 0.5763, 0.8066], ["O", "4e", 0.4216, 0.086, 0.5463], ["N", "4e", 0.3118, 0.6763, 0.3301], ["N", "4e", 0.4455, 0.2464, 0.5596], ["N", "4e", 0.4974, 0.1797, 0.0837], ["H", "4e", 0.1286, 0.6144, 0.7463], ["H", "4e", 0.283, 0.0144, 0.7106], ["H", "4e", 0.2562, 0.5675, 0.3049], ["H", "4e", 0.298, 0.2311, 0.4836]], "relaxed_in": "r²SCAN+rVV10", "starting_structure": "a measured one from the Crystallography Open Database"}, "ground_state": {"method": "r²SCAN+rVV10", "program": "our DFT code", "energy_above_hull_meV_per_atom": 163, "magnetic_order": "none"}, "run_times": {"this_property": ["Our DFT code, r²SCAN+rVV10 single point with Bader charges (68 atoms, 60 k-points): 56 s on 16 vCPUs (AMD EPYC)."]}}